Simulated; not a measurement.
{"formula": "CsBiZnTe3", "space_group": "Cmcm", "property": "refractive index and optical absorption", "method": {"name": "r²SCAN+rVV10 by independent particles, moved to HSE06's gap, without excitons, local fields, phonons or spin–orbit coupling", "program": "dft", "known_error": "In our test on PbTe, whose gap spin–orbit coupling nearly closes, this method falsely made it a solar cell of 28% efficiency."}, "notes": ["If p, d or f levels of Bi and Te form a band edge, spin–orbit coupling mixes them, which can brighten a weak or forbidden transition, though not one that parity forbids, and can shrink the spread between polarisations.", "The onsets share the error of HSE06's gap. In our tests on 56 compounds of Tl, Pb or Bi, HSE06 without spin–orbit coupling missed the measured gap by 0.5 eV on average, and was usually too wide.", "Coordinates of k are in the reciprocal axes of the conventional cell.", "The remaining notes are on the crystal's structure and ground state.", "The ground state's two gaps alone don't show whether spin–orbit coupling has inverted the bands.", "Without spin–orbit coupling, the gap in r²SCAN+rVV10 of a compound of Pb, Bi or Po can be far wider than the real one, as it is in PbTe and Bi₂Te₃.", "With spin–orbit coupling a gap in r²SCAN+rVV10 is usually too narrow, unless the bands are inverted, so it needn't be nearer the real one than the gap without."], "caution": "Some of these results are doubtful; see the notes after them.", "structure": {"cell": {"a": 4.457, "b": 16.581, "c": 11.798}, "sites": [["Cs", "4c", 0, 0.2585, 0.25], ["Bi", "4a", 0, 0, 0], ["Zn", "4c", 0, 0.5453, 0.25], ["Te", "4c", 0, 0.9461, 0.25], ["Te", "8f", 0, 0.3734, 0.5564]], "relaxed_in": "r²SCAN+rVV10", "starting_structure": "a calculated one, made by putting other elements into a structure from the Materials Project or the Crystallography Open Database and relaxing it with the learned potential PET-OMat"}, "values": {"refractive_index_at_long_wavelengths": 3.28, "electronic_permittivity": 10.9, "refractive_index_at_589_nm": 3.63, "refractive_index_at_589_nm_by_polarisation": {"along a": 4.03, "along b": 3.32, "along c": 3.54}, "birefringence_at_long_wavelengths": 0.903, "birefringence_at_589_nm": 0.711, "abbe_number": null, "onset_of_direct_absorption_at_1_per_μm_eV": 1.18, "onset_above_band_gap_eV": 0.27, "onset_of_direct_absorption_at_10_per_μm_eV": 1.79, "direct_absorption_at_589_nm_per_μm": 26, "efficiency_of_an_ideal_solar_cell_0.5_μm_thick_by_direct_absorption_percent": 22.8}, "ground_state": {"method": "r²SCAN+rVV10", "program": "dft", "energy_above_hull_meV_per_atom": 1, "magnetic_order": "none"}, "notes_on_the_results": {"notes": ["Spin–orbit coupling takes much of HSE06's least direct gap, so this spectrum, which lacks it, may be far from the real one.", "Every transition is moved up by 0.25 eV, which makes the least direct gap 1.14 eV, as in HSE06. The band gap in HSE06 is 0.90 eV, and without phonons nothing is absorbed between the two.", "The transition across r²SCAN+rVV10's least direct gap, at a point near k = (0.2, 0, 0), is weak: its Kane energy 2|p|²/m is 0.91 eV, as a mean over polarisations (0.00 along a, 0.00 along b and 2.7 along c). The first transition at that point whose mean Kane energy is 1 eV or more lies 0.83 eV higher.", "Some polarisation reaches 1 per μm at 1.14 eV, and at 2.61 eV all of them do, a spread of 1.47 eV. By axis, it is first reached at 2.14 eV along a, 2.61 eV along b and 1.14 eV along c.", "Up to 8 eV, the mean ε₂, smoothed by 0.1 eV, has peaks of 11 at 1.9 eV and 15 at 3.9 eV.", "Light of 589 nm lies above the direct gap, so the index there is the real part of a complex one, which we haven't tested and which can change fast with the wavelength. The mean index doesn't rise from 656 nm to 486, where it is 4.19 and 3.69, so it has no Abbe number.", "The mean indices, the absorption, its onsets and the efficiency are from n and k averaged over the three principal polarisations, whose permittivities are the eigenvalues of the complex tensor. The electronic permittivity is the mean of those eigenvalues in the static limit, and so needn't be the mean index squared. At 589 nm the three polarisations have indices of 3.32, 3.54 and 4.03, and coefficients 4πk/λ of 0.37, 78 and 0.56 per μm. Where the polarisations differ much, a real film or powder can be far from their mean, depending on its grains' size and orientation. Strong transitions at lower photon energies push at least one polarisation's ε₁ near or below zero there. Local fields and those transitions' lifetimes would move and weaken that resonance, so the values at this wavelength are only rough.", "Sunlight (AM1.5G) offers 52.1 mA/cm² above the band gap of 0.90 eV, of which a film 500 nm thick on a mirror, with no reflection at its front, absorbs 40.5 by direct transitions. With only the radiative loss of a perfect absorber with that gap, a film's efficiency would be 22.8%.", "Spin–orbit coupling, which is left out, narrows the least direct gap by 0.50 eV, and may move the onsets by as much. A solar cell's efficiency could be far from this one.", "Spin–orbit coupling may invert these bands, which would make this spectrum's edge false."]}, "run_times": {"this_property": ["HSE06 single point with band energies (12 atoms, 48 k-points, bands at 5 k-points): 29 s on 32 vCPUs (AMD EPYC).", "r²SCAN+rVV10 single point with independent-particle optics (12 atoms, 96 k-points, 158 bands, k·p interpolation between the k-points): 2.8 min on 4 vCPUs (Intel Xeon).", "r²SCAN+rVV10 single point with independent-particle optics (12 atoms, 96 k-points, 1 k-point for the optics, 21 empty bands): 73 s on 4 vCPUs (Intel Xeon).", "Together these used 32 vCPU-minutes."]}}